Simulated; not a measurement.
{"formula": "La3Ag3Au", "space_group": "Imm2", "property": "relaxed structure and formation energy", "method": {"name": "r²SCAN", "program": "our DFT code", "known_error": "On alloys and other crystals with few anions or none in our tests, it missed measured formation enthalpies by 0.05 eV per atom and volumes by 1.5% on average. Its competing phases and elements may have used any of our builds. Put on one zero, their energies agreed within 0.13 meV per atom in nine of ten, but about one magnetic run in fifty ended in another state."}, "notes": ["A learned potential took the relaxation's first steps, and DFT finished it. No distortion of lower symmetry was looked for, except any that an order of spins or orbitals brings, so the crystal may be unstable against one.", "The values with spin–orbit coupling rest on a further run, with no atom moved and the spins started along c. All the others leave it out.", "The hull is built from a list of measured and predicted phases of these elements, in the same method. Most of those were relaxed by a learned potential and then loosely by DFT, which in a few left the potential's cell as it was.", "In our tests the cohesive energies of 22 transition metals missed by 0.4 eV per atom on average, and a compound carries its elements' errors in proportion.", "The states at the Fermi level are averaged over about 0.1 eV.", "A label such as La1 counts that element's sites, in the structure's order.", "The formation energy is relative to double hcp La, fcc Ag and fcc Au.", "Our list of phases has no other structure of this formula, so none was compared."], "caution": "Some of these results are doubtful; see the notes after them.", "structure": {"cell": {"a": 3.893, "b": 4.686, "c": 20.747}, "sites": [["La", "2a", 0, 0, 0], ["La", "2a", 0, 0, 0.3746], ["La", "2b", 0, 0.5, 0.1805], ["Ag", "2a", 0, 0, 0.5425], ["Ag", "2a", 0, 0, 0.8259], ["Ag", "2b", 0, 0.5, 0.7518], ["Au", "2b", 0, 0.5, 0.6199]], "relaxed_in": "r²SCAN", "before_relaxation": {"source": "a calculated one from the Alexandria database", "space_group": "Imm2", "cell": {"a": 3.827, "b": 4.795, "c": 20.75}, "sites": [["La", "2a", 0, 0, 0], ["La", "2a", 0, 0, 0.3747], ["La", "2b", 0, 0.5, 0.1804], ["Ag", "2a", 0, 0, 0.5415], ["Ag", "2a", 0, 0, 0.8269], ["Ag", "2b", 0, 0.5, 0.7522], ["Au", "2b", 0, 0.5, 0.6191]]}}, "values": {"formation_energy_eV_per_atom": -0.415, "energy_above_hull_meV_per_atom": 48, "cohesive_energy_eV_per_atom": 3.82, "band_gap_eV": 0.0, "states_at_fermi_level_per_eV_per_atom": 0.81, "unenhanced_sommerfeld_coefficient_mJ_per_K2_per_mol_of_atoms": 1.91, "density_g_per_cm3": 8.23, "volume_Å3_per_atom": 27.03, "magnetic_order": "ferromagnetic", "kind_of_order_is_decided_in_this_method": false, "net_moment_μB_per_formula_unit": 0.52, "formation_energy_with_spin_orbit_eV_per_atom": -0.423, "band_gap_with_spin_orbit_eV": 0.0, "states_at_fermi_level_with_spin_orbit_per_eV_per_atom": 0.81, "dimensions_of_bonding": 3, "is_polar": true, "nearest_neighbours_Å": {"Ag–Au": 2.74, "Ag–Ag": 2.8, "La–Au": 3.16, "La–Ag": 3.17}, "neighbours": {"La1": "2 Au at 3.16 Å, 5 Ag (4 at 3.17 and 1 at 3.61 Å) and 6 La (2 at 3.89 and 4 at 4.01 Å)", "La2": "7 Ag (6 at 3.21 and 1 at 3.48 Å) and 6 La (2 at 3.89 and 4 at 4.01 Å)", "La3": "4 Au at 3.29 Å, 8 Ag (4 at 3.39, 2 at 3.46 and 2 at 3.59 Å) and 2 La at 3.89 Å", "Ag1": "2 Au at 2.84 Å (111° apart) and 7 La (4 at 3.17, 2 at 3.46 and 1 at 3.48 Å)", "Ag2": "2 Ag at 2.80 Å (113° apart) and 7 La (4 at 3.21, 2 at 3.59 and 1 at 3.61 Å)", "Ag3": "1 Au at 2.74 Å, 2 Ag at 2.80 Å and 6 La (2 at 3.21 and 4 at 3.39 Å)", "Au": "3 Ag (1 at 2.74 and 2 at 2.84 Å) and 6 La (2 at 3.16 and 4 at 3.29 Å)"}, "shortest_distances_of_other_pairs_Å": {"Au–Au": 3.89}, "lowest_mixture_of_other_formulas": [{"formula": "La2AgAu", "space_group": "P2_1/m", "share_of_atoms": 0.571, "formation_energy_eV_per_atom": -0.585, "structure_is_from": "OQMD"}, {"formula": "LaAg2", "space_group": "Imma", "share_of_atoms": 0.429, "formation_energy_eV_per_atom": -0.3, "structure_is_from": "the Materials Project"}], "energy_above_that_mixture_meV_per_atom": 48}, "repeats": [{"of": "relaxation and ground state", "report": ["VASP relaxed La₃Ag₃Au again in r²SCAN, from our DFT code's structure but with its own starting spins, with VASP's own PAW files and energies of the elements. Our DFT code's values are in brackets.", "It has space group Imm2, with a = 3.893 Å (3.893 Å), b = 4.685 Å (4.686 Å), c = 20.747 Å (20.747 Å), and no atom shifted by more than 0.003 Å within the cell.", "Formation energy: −0.417 eV per atom (−0.415).", "Volume: 27.03 Å³ per atom (27.03).", "Gap: 0.00 eV (0.00).", "Net moment: 0.58 μB per formula unit (0.52).", "Largest site moment: 0.13 μB (0.12).", "Magnetism: undecided, since no order with opposed spins was tried. The results here are for parallel spins, which make it ferromagnetic, with a net moment of 0.58 μB per formula unit (μ₀M = 0.036 T). The moments within atomic spheres, whose radii are about 0.4 of each atom's shortest bond and so grow with it, are La1 0.11, La2 0.13 μB. DFT often gives a metal weak moments that the real one lacks, so these may not be real.", "This is the lowest state found from two collinear starts. On the structure relaxed from parallel spins, rougher runs with fewer k-points give the states these energies in meV per magnetic atom: parallel, 0; no moments, +13.8. With each relaxed and with the full k-points, the best other state lies 10.0 meV per magnetic atom higher. The atoms that count as magnetic here are 2/3 of the La."], "run_times": {"this_calculation": ["The learned potential PET-OMat, finite-difference Hessian to precondition DFT's relaxation, 4 runs (7 atoms): 11 to 14 s each on 4 vCPUs, summing to 51 s."]}}], "notes_on_the_results": {"notes": ["The magnetic order is undecided, since a rougher run with opposed spins, which are slight within the atomic spheres, ended near or below parallel spins and wasn't followed up. DFT often gives a metal weak moments that the real one lacks, so this one's may not be real."]}, "run_times": {"relaxation_and_ground_state": ["The learned potential PET-MAD, first guess at the structure, which DFT may not use (7 atoms): 12 s on 4 vCPUs (AMD EPYC).", "Our DFT code, r²SCAN single point, 9 runs: from 13 s (7 atoms, 160 k-points, light settings) to 77 s (14 atoms, 80 k-points, spin-polarised, light settings) on 4 vCPUs (AMD EPYC), summing to 5.2 min.", "Our DFT code, r²SCAN single point, 4 runs (spin-polarised): from 25 s (7 atoms, 480 k-points) to 1.8 min (14 atoms, 100 k-points, light settings) on 16 vCPUs (AMD EPYC), summing to 4.1 min.", "Our DFT code, r²SCAN relaxation, 2 runs (7 atoms, 200 k-points): 13 s (6 steps) and 31 s (spin-polarised, 5 steps) on 16 vCPUs (AMD EPYC).", "Our DFT code, r²SCAN single point with band energies (7 atoms, 480 k-points, bands at 239 k-points, spin-polarised): 48 s on 16 vCPUs (AMD EPYC).", "Our DFT code, r²SCAN single point with density of states (7 atoms, 120 k-points, 960-point k-mesh for the density of states, spin-polarised): 30 s on 16 vCPUs (AMD EPYC).", "Our DFT code, r²SCAN+SOC single point with density of states (7 atoms, 120 k-points, 960-point k-mesh for the density of states): 52 s on 16 vCPUs (AMD EPYC).", "Together these used 2.2 vCPU-hours."]}}